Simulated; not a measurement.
{"material": "amorphous SiO₂/largely crystalline HfO₂ with an oxide layer of 75% Yb and 25% In", "family": "dipole layers between amorphous silica and largely crystalline hafnia", "design": {"dopant": "Yb", "codopant": "In", "share": 25}, "added_cations_1e14_per_cm2": {"In": 1.81, "Yb": 5.44}, "method": "Learned potentials made this structure. NEP89 quenched the two films, and PET-MAD relaxed them, and then, with every mass set to 25 u, melted the middle of the stack at 5000 K, held it at 3200 K for 4.5 ps, cooled it to 1400 K in 9 ps and then to 100 K, and relaxed it. r²SCAN in VASP at 420 eV (PAW, Γ point, dipole correction) then relaxed it for up to 12 steps, towards 0.12 eV/Å. Atoms tagged 0 stayed where the potentials put them, and those tagged 2 moved as one body. A threshold shift is the vacuum step of a blank, which is the same stack with a layer of HfO₂, less this stack's. The learned potential is poor for open 4f shells, so it melted Lu in place of Yb, and only the DFT relaxation tells the two apart. There Yb is trivalent, with its 4f electrons held in the core, so their levels are left out of the gap. Our DFT code has no PAW file of Eu, Gd or Yb with 4f in the core, so VASP calculated these cells. The undoped ones are our DFT code's.", "check_against_measurements": "This method missed its check: for six elements, differences between mean shifts were 0.32 V off, where 0.25 was allowed and predicting no change gives 0.44. That supports a large change's direction, and not its size. The other quantities are unchecked. No measured shift was compared for In. No measured shift was compared for Yb.", "limits": "There is no silicon channel, gate metal or fixed charge, and the layer was put at the interface by hand. The potentials have no explicit long-range electrostatics. PET-MAD's energies favour large dipoles more than r²SCAN's do, so it probably exaggerates differences between layers. The slab's free faces can set its gap. The melt's height is fixed by an assumed volume for each oxide, which the added thickness mostly repeats.", "note": "This is one small glass. Its step scatters from glass to glass by 0.6 to 1.2 V, depending on the layer, so only the mean of many is a prediction. A state's shares are of its weight inside VASP's PAW spheres, and another division would give other shares.", "zero_of_the_shifts": "The blank only adds HfO₂ to HfO₂, which should shift nothing, yet its vacuum step lies 0.26 ± 0.05 V from that of the stack with no layer, for an unknown cause. So the zero of these shifts is unsure by about that much, and those from the blank were mostly more negative than the measured ones. This layer's mean shift is negative from the blank and positive from the stack with no layer, so the calculation doesn't show which way it moves a threshold.", "threshold_shift_of_all_cells_V": {"mean": -0.165, "standard_error": 0.072, "cells": 125, "mean_from_the_stack_with_no_layer": 0.103}, "r2SCAN": {"vacuum_step_hafnia_less_silica_eV": -1.545, "slab_gap_eV": 4.006, "highest_filled_state_shares": {"Si": 0.01, "O": 0.85, "Hf": 0.02, "Yb": 0.11, "In": 0.01}, "lowest_empty_state_shares": {"Si": 0.0, "O": 0.15, "Hf": 0.85, "Yb": 0.0, "In": 0.0}, "threshold_shift_V": -0.597, "largest_force_left_eV_per_angstrom": 0.247, "dopants": {"In": {"effective_coordination_number": 5.04, "oxygen_bond_angstrom": 2.126, "share_of_its_oxygens_on_Si": 0.18, "share_of_its_oxygens_on_Hf": 0.73}, "Yb": {"effective_coordination_number": 4.63, "oxygen_bond_angstrom": 2.174, "share_of_its_oxygens_on_Si": 0.65, "share_of_its_oxygens_on_Hf": 0.42}}, "Si_O_Si_bridges": 40, "oxygens_on_one_Si": 16, "O_O_bonds": 0}, "structure_from_the_learned_potentials": {"cell_angstrom": [10.5, 10.5, 29.0], "elements": "Si Si O O O Si O Si Si O O Si O O Si O O O O O O Si O O Si Si Si Si O O O Si O O O O Si O Si O O O O O Si O O O Si O O Si O Si O O Si O O O Si O Si O O O O O Si O Si O Hf O Hf O O O O O O O O O Hf Hf Hf Hf O O O O O O O Hf Hf Hf O O O O O Hf Hf O O O O Hf O Hf O O O Hf O Hf Hf O Hf O O Hf O O O O Hf Hf Hf O Hf O O O O O Hf O Hf O O O O Yb Yb Yb O Yb Yb O O O O O In O O Yb O O O In", "tags": "11010011101110000100101101000010011000100000001101111100010111110011101111111111112121212122211211222122222122221212212212121221212111212111122211111111111111111111", "positions_angstrom": [[5.847, 2.334, 15.122], [5.604, 7.466, 9.492], [6.332, 1.3, 5.189], [4.402, 4.622, 12.325], [5.314, 8.679, 8.397], [4.929, 1.329, 6.043], [5.07, 2.214, 11.21], [8.158, 3.814, 10.587], [1.087, 7.975, 11.689], [9.841, 3.925, 6.916], [6.772, 4.201, 11.36], [8.09, 7.699, 13.072], [4.616, 1.281, 15.554], [1.359, 10.039, 5.436], [8.41, 9.022, 7.383], [3.289, 8.158, 5.616], [5.456, 6.79, 6.412], [5.909, 8.578, 15.951], [3.045, 9.826, 7.629], [9.927, 9.384, 6.954], [4.432, 6.354, 9.935], [8.284, 3.799, 7.378], [2.928, 2.459, 9.665], [4.231, 6.99, 14.503], [10.483, 0.13, 6.081], [5.36, 8.199, 14.519], [7.74, 1.018, 5.963], [6.879, 6.454, 7.107], [4.402, 2.863, 6.123], [0.426, 1.409, 6.951], [0.92, 9.204, 12.785], [3.821, 6.833, 6.395], [3.861, 0.31, 5.353], [5.906, 2.754, 13.555], [7.174, 1.338, 15.457], [8.003, 7.577, 6.778], [0.567, 2.962, 7.342], [3.082, 6.84, 7.873], [1.611, 3.37, 10.105], [7.867, 2.301, 6.95], [8.279, 9.181, 8.975], [9.19, 0.723, 5.21], [6.716, 6.516, 8.726], [3.444, 5.372, 5.769], [4.472, 10.071, 8.402], [1.948, 3.514, 6.768], [9.256, 1.354, 13.312], [4.299, 0.149, 9.903], [2.856, 9.693, 5.998], [10.486, 4.394, 13.585], [8.384, 2.267, 10.96], [3.262, 5.681, 9.029], [5.633, 8.151, 10.947], [8.416, 0.996, 11.933], [8.104, 3.951, 8.97], [0.556, 2.949, 8.96], [3.469, 4.04, 6.718], [0.416, 6.597, 12.196], [7.447, 10.14, 6.745], [0.181, 8.419, 10.339], [5.516, 3.505, 12.154], [3.048, 0.769, 11.931], [9.862, 5.417, 12.539], [1.152, 2.812, 11.512], [3.98, 4.497, 8.223], [5.157, 0.792, 7.576], [2.072, 4.975, 9.884], [9.468, 0.013, 11.104], [3.709, 1.528, 10.677], [7.414, 4.981, 6.682], [9.165, 9.027, 10.422], [8.295, 8.164, 11.486], [9.224, 9.263, 18.174], [7.766, 2.39, 18.053], [9.223, 1.49, 15.364], [5.941, 2.248, 20.054], [7.34, 10.229, 18.551], [5.905, 3.634, 16.034], [9.595, 3.295, 16.253], [7.456, 4.882, 18.807], [5.931, 7.491, 20.038], [9.379, 2.738, 20.112], [2.435, 9.594, 23.802], [9.489, 10.277, 16.397], [2.433, 2.91, 22.277], [2.626, 4.048, 18.173], [5.932, 8.159, 22.282], [9.245, 3.817, 18.304], [4.183, 6.755, 21.796], [3.659, 7.743, 17.925], [9.434, 9.59, 23.807], [7.682, 9.277, 21.99], [2.432, 1.534, 23.749], [9.37, 7.978, 20.166], [4.608, 9.387, 13.738], [4.185, 0.244, 23.374], [2.497, 9.404, 18.374], [7.83, 1.289, 19.692], [2.433, 6.784, 23.752], [0.683, 9.277, 21.986], [0.686, 6.756, 21.795], [2.378, 9.424, 16.196], [0.683, 4.027, 21.984], [5.933, 2.91, 22.277], [7.684, 0.243, 23.375], [2.431, 4.342, 23.803], [7.682, 6.757, 21.796], [2.522, 2.758, 20.143], [4.182, 1.506, 21.793], [7.684, 5.494, 23.375], [0.686, 1.505, 21.791], [9.433, 2.91, 22.276], [0.925, 0.89, 14.707], [5.934, 4.338, 23.806], [4.363, 10.393, 18.338], [4.183, 5.494, 23.378], [7.684, 1.506, 21.792], [4.056, 6.714, 19.594], [0.684, 5.493, 23.374], [9.434, 6.78, 23.75], [0.701, 6.891, 19.674], [4.184, 4.028, 21.989], [2.294, 5.44, 16.841], [9.433, 8.159, 22.281], [4.505, 5.009, 18.727], [4.186, 9.28, 21.985], [9.433, 1.53, 23.745], [2.198, 5.556, 19.584], [2.434, 8.16, 22.28], [4.038, 1.389, 19.685], [0.684, 0.244, 23.373], [1.585, 0.794, 17.766], [7.767, 6.726, 19.52], [9.696, 0.28, 19.493], [5.933, 9.588, 23.811], [2.462, 8.06, 20.155], [9.434, 4.34, 23.804], [2.358, 0.191, 20.016], [2.51, 1.154, 16.006], [4.036, 2.538, 18.032], [0.824, 1.55, 19.602], [5.934, 1.528, 23.744], [7.684, 4.028, 21.987], [5.93, 6.779, 23.752], [0.906, 6.939, 15.188], [5.953, 10.361, 16.887], [0.754, 4.673, 15.463], [0.943, 0.93, 12.507], [8.076, 7.713, 17.88], [4.317, 6.693, 12.242], [5.194, 10.031, 11.927], [0.637, 8.384, 18.222], [2.104, 3.05, 16.074], [7.049, 0.275, 12.199], [9.36, 4.735, 11.134], [9.822, 5.652, 18.955], [2.812, 7.266, 16.017], [8.865, 8.653, 14.076], [0.708, 3.261, 18.422], [0.294, 8.918, 14.854], [2.652, 7.706, 11.496], [6.462, 7.614, 13.421], [8.545, 6.148, 13.176], [5.932, 3.657, 18.069]]}, "structure_after_r2SCAN": {"cell_angstrom": [10.5, 10.5, 29.0], "elements": "Si Si O O O Si O Si Si O O Si O O Si O O O O O O Si O O Si Si Si Si O O O Si O O O O Si O Si O O O O O Si O O O Si O O Si O Si O O Si O O O Si O Si O O O O O Si O Si O Hf O Hf O O O O O O O O O Hf Hf Hf Hf O O O O O O O Hf Hf Hf O O O O O Hf Hf O O O O Hf O Hf O O O Hf O Hf Hf O Hf O O Hf O O O O Hf Hf Hf O Hf O O O O O Hf O Hf O O O O Yb Yb Yb O Yb Yb O O O O O In O O Yb O O O In", "tags": "11010011101110000100101101000010011000100000001101111100010111110011101111111111112121212122211211222122222122221212212212121221212111212111122211111111111111111111", "positions_angstrom": [[5.998, 2.473, 14.925], [5.63, 7.477, 9.494], [6.332, 1.3, 5.189], [4.41, 4.757, 12.285], [5.314, 8.679, 8.397], [4.929, 1.329, 6.043], [5.144, 2.432, 11.022], [8.178, 3.918, 10.578], [1.146, 8.113, 11.533], [9.841, 3.925, 6.916], [6.801, 4.441, 11.276], [8.249, 7.72, 13.055], [4.776, 1.398, 15.339], [1.359, 10.039, 5.436], [8.41, 9.022, 7.383], [3.289, 8.158, 5.616], [5.456, 6.79, 6.412], [5.996, 8.752, 15.78], [3.045, 9.826, 7.629], [9.927, 9.384, 6.954], [4.452, 6.379, 9.937], [8.284, 3.799, 7.378], [2.917, 2.443, 9.61], [4.462, 6.78, 14.6], [10.483, 0.13, 6.081], [5.493, 8.051, 14.456], [7.74, 1.018, 5.963], [6.879, 6.454, 7.107], [4.402, 2.863, 6.123], [0.426, 1.409, 6.951], [0.982, 9.33, 12.653], [3.821, 6.833, 6.395], [3.861, 0.31, 5.353], [6.027, 2.858, 13.361], [7.335, 1.505, 15.299], [8.003, 7.577, 6.778], [0.567, 2.962, 7.342], [3.082, 6.84, 7.873], [1.638, 3.4, 10.055], [7.867, 2.301, 6.95], [8.279, 9.181, 8.975], [9.19, 0.723, 5.21], [6.716, 6.516, 8.726], [3.444, 5.372, 5.769], [4.472, 10.071, 8.402], [1.948, 3.514, 6.768], [9.363, 1.376, 13.265], [4.352, 0.194, 9.899], [2.856, 9.693, 5.998], [10.709, 4.479, 13.421], [8.312, 2.392, 11.07], [3.288, 5.7, 9.03], [5.697, 8.186, 10.935], [8.422, 1.057, 11.938], [8.104, 3.951, 8.97], [0.556, 2.949, 8.96], [3.469, 4.04, 6.718], [0.514, 6.702, 11.997], [7.447, 10.14, 6.745], [0.223, 8.573, 10.22], [5.558, 3.688, 12.027], [3.221, 0.917, 11.961], [10.018, 5.496, 12.411], [1.202, 2.886, 11.48], [3.98, 4.497, 8.223], [5.157, 0.792, 7.576], [2.084, 4.996, 9.858], [9.422, 0.114, 11.016], [3.809, 1.626, 10.629], [7.414, 4.981, 6.682], [9.188, 9.103, 10.384], [8.402, 8.203, 11.477], [9.415, 9.388, 18.02], [7.981, 2.521, 17.823], [9.372, 1.648, 15.275], [6.127, 2.401, 19.808], [7.54, 10.366, 18.349], [6.054, 3.788, 15.811], [9.794, 3.473, 16.089], [7.614, 5.028, 18.558], [6.127, 7.598, 19.809], [9.537, 2.872, 19.9], [2.63, 9.728, 23.552], [9.667, 10.431, 16.264], [2.628, 3.044, 22.027], [2.764, 4.206, 18.042], [6.127, 8.293, 22.032], [9.413, 3.967, 18.118], [4.378, 6.89, 21.546], [3.833, 7.892, 17.737], [9.629, 9.724, 23.557], [7.878, 9.412, 21.74], [2.627, 1.668, 23.499], [9.586, 8.133, 19.927], [4.547, 8.952, 13.46], [4.38, 0.379, 23.124], [2.678, 9.557, 18.168], [8.018, 1.432, 19.464], [2.628, 6.918, 23.502], [0.878, 9.411, 21.737], [0.881, 6.89, 21.546], [2.557, 9.607, 16.03], [0.878, 4.161, 21.734], [6.128, 3.045, 22.027], [7.879, 0.377, 23.125], [2.626, 4.476, 23.553], [7.877, 6.892, 21.546], [2.714, 2.899, 19.913], [4.377, 1.64, 21.543], [7.879, 5.628, 23.126], [0.881, 1.64, 21.541], [9.628, 3.044, 22.026], [1.089, 1.119, 14.628], [6.13, 4.473, 23.556], [4.54, 10.54, 18.122], [4.378, 5.628, 23.128], [7.88, 1.64, 21.542], [4.248, 6.845, 19.38], [0.879, 5.627, 23.125], [9.629, 6.915, 23.5], [0.927, 6.986, 19.408], [4.379, 4.162, 21.739], [2.048, 5.726, 16.97], [9.628, 8.294, 22.031], [4.64, 5.194, 18.391], [4.382, 9.414, 21.736], [9.628, 1.664, 23.495], [2.443, 5.672, 19.54], [2.63, 8.294, 22.03], [4.214, 1.527, 19.453], [0.879, 0.379, 23.123], [1.769, 0.981, 17.584], [7.978, 6.85, 19.294], [9.878, 0.434, 19.288], [6.128, 9.722, 23.561], [2.647, 8.203, 19.92], [9.629, 4.474, 23.554], [2.54, 0.34, 19.798], [2.685, 1.367, 15.872], [4.188, 2.677, 17.816], [0.995, 1.682, 19.397], [6.13, 1.662, 23.494], [7.879, 4.162, 21.737], [6.126, 6.913, 23.502], [1.161, 7.088, 14.888], [6.142, 10.522, 16.691], [0.946, 4.805, 15.29], [1.051, 1.05, 12.459], [8.281, 7.841, 17.668], [4.292, 6.855, 12.206], [5.219, 10.068, 11.901], [0.828, 8.51, 17.981], [2.367, 3.306, 15.958], [7.068, 0.311, 12.26], [9.439, 4.805, 11.045], [9.956, 5.768, 18.871], [2.945, 7.355, 15.915], [9.031, 8.69, 14.046], [0.863, 3.4, 18.281], [0.458, 9.043, 14.734], [2.706, 7.877, 11.296], [6.652, 7.565, 13.417], [8.747, 6.184, 13.155], [6.089, 3.8, 17.836]]}, "run_times": ["melt and quench of 2 cells with the learned potential PET-MAD, 64 runs (164 atoms): 4,088 to 6,541 s each on 4 vCPUs (AMD EPYC).", "r²SCAN relaxation in VASP, 127 runs (164 atoms): 902 to 9,894 s each on 16 vCPUs (AMD EPYC, Intel Xeon).", "HSE06 single point in VASP, 4 runs (164 atoms): 1,234 to 2,274 s each on 16 vCPUs (AMD EPYC).", "r²SCAN relaxation in VASP, with no result as it passed its time limit: 24,004 s on 16 vCPUs (AMD EPYC)."]}